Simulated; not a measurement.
{"formula": "Y3Mg3RhCuGa", "space_group": "P-6", "property": "electric field gradients and quadrupole couplings", "method": {"name": "r²SCAN", "program": "dft", "known_error": "In our tests on 74 crystals, 83 quadrupole couplings of various elements lay typically 10% from the measured ones, and within 25% four times in five, though small ones can be far off."}, "notes": ["The gradients are for atoms at rest. Vzz is the tensor's principal value of largest size. A coupling is the size of eQVzz/h, for the isotope's tabulated quadrupole moment Q (Stone, IAEA, INDC(NDS)-0833, 2021)."], "caution": "Some of these results are doubtful; see the notes after them.", "values": {"sites": {"Y": {"Vzz_1e21_V_per_m2": 4.07, "asymmetry": 0.2}, "Mg": {"Vzz_1e21_V_per_m2": 0.13, "asymmetry": 0.75, "isotope": "25Mg", "quadrupole_coupling_size_MHz": 0.649, "highest_NQR_line_MHz": 0.179}, "Rh": {"Vzz_1e21_V_per_m2": 11.0, "asymmetry": 0.0}, "Cu": {"Vzz_1e21_V_per_m2": 1.82, "asymmetry": 0.0, "Vzz_axis": "along c", "isotope": "63Cu", "quadrupole_coupling_size_MHz": 9.7, "highest_NQR_line_MHz": 4.85}, "Ga": {"Vzz_1e21_V_per_m2": 3.34, "asymmetry": 0.0, "isotope": "69Ga", "quadrupole_coupling_size_MHz": 13.8, "highest_NQR_line_MHz": 6.91}}}, "structure": {"cell": {"a": 7.534, "c": 3.945}, "sites": [["Y", "3j", 0.3145, 0.0722, 0], ["Mg", "3k", 0.0887, 0.6614, 0.5], ["Rh", "1b", 0, 0, 0.5], ["Cu", "1c", "1/3", "2/3", 0], ["Ga", "1f", "2/3", "1/3", 0.5]], "relaxed_in": "r²SCAN", "starting_structure": "a calculated one from the Open Quantum Materials Database"}, "ground_state": {"method": "r²SCAN", "program": "dft", "energy_above_hull_meV_per_atom": 17, "magnetic_order": "none"}, "notes_on_the_results": {"notes": ["By Löwdin's projections, Cu's d orbitals hold 9.81 electrons, and dxy + dx²−y² − (dxz + dyz)/2 − dz² is −0.02, with z along the axis of Vzz. These counts move charge from anions to cations, so they compare only between sites with like neighbours, and to about 0.03 electron. A positive imbalance makes Vzz more positive, but uneven p orbitals, which aren't counted, often outweigh it.", "At Y, Mg, Rh and Ga, a coarser mesh of k-points may change the gradient by up to a quarter, or by 0.04 × 10²¹ V/m² where it is small."]}, "run_times": {"this_property": ["r²SCAN single point with electric field gradients, 2 runs (9 atoms): 15 s (1,200 k-points) and 25 s (2,541 k-points) on 16 vCPUs (AMD EPYC).", "r²SCAN single point (9 atoms, 637 k-points): 42 s on 4 vCPUs (AMD EPYC).", "Together these used 13 vCPU-minutes."]}}